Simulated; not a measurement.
{"formula": "PuHfF7", "space_group": "P2_1", "property": "magnetic ground state among collinear orders", "method": {"name": "r²SCAN", "program": "dft", "known_error": "On compounds of Ce, Yb and the actinides in our tests, it told rightly whether a magnet has a net moment or is an antiferromagnet in 29 of 41, and gave moments to 30 of 43 that have no magnetic order."}, "notes": ["The moments are spins alone, and a site's is that within a sphere whose radius is about 0.4 of its atom's shortest bond.", "The values with spin–orbit coupling rest on a further run, with no atom moved and the spins started along c. All the others leave it out. A small change in an actinide's spin doesn't show that the coupling matters little.", "A partly filled 5f shell has several states in r²SCAN, and a calculation can end in one that is up to 0.1 eV per atom above the lowest, with another gap and another ranking of the magnetic orders.", "The moments on plutonium are the spins alone, without the orbital moment, which opposes the spin and is usually as large or larger. The real moments on plutonium, and their order, may be quite different, or they may vanish. With five 5f electrons plutonium's real moment is about 1 μB at most, and with six it is zero, so a larger spin here doesn't mean a larger real moment.", "r²SCAN puts the filled 5f levels of plutonium too high and the empty ones too low, so the real gap may be much wider than r²SCAN's, as it was by 1.5 to 2 eV in our tests of three dioxides.", "With spin–orbit coupling a gap in r²SCAN is usually too narrow, so it needn't be nearer the real one than the gap without."], "caution": "Some of these results are doubtful; see the notes after them.", "values": {"magnetic_order": "ferromagnetic", "kind_of_order_is_decided_in_this_method": false, "net_moment_μB_per_formula_unit": 5.0, "magnetisation_T": 0.39, "site_moments_μB": {"Pu": 4.39}, "with_spin_orbit": {"sizes_of_spin_moments_μB": {"Pu": 4.23}, "net_spin_moment_μB_per_formula_unit": 4.86}, "without_it_on_the_same_k_points": {"sizes_of_spin_moments_μB": {"Pu": 4.39}, "net_spin_moment_μB_per_formula_unit": 5.0}, "list_of_orders": [{"order": "spins opposed in none of the Pu–Pu pairs at 4.44 Å, none at 6.23 Å and all at 6.75 Å", "energy_meV_per_magnetic_atom": 0.0}, {"order": "parallel spins", "energy_meV_per_magnetic_atom": 0}, {"order": "spins opposed in none of the Pu–Pu pairs at 4.44 Å, all at 6.23 Å and all at 6.75 Å", "energy_meV_per_magnetic_atom": 0.2}, {"order": "spins opposed in none of the Pu–Pu pairs at 4.44 Å, all at 6.23 Å and none at 6.75 Å", "energy_meV_per_magnetic_atom": 0.2}, {"order": "spins opposed in all of the Pu–Pu pairs at 4.44 Å, none at 6.23 Å and none at 6.75 Å", "energy_meV_per_magnetic_atom": 0.6}]}, "structure": {"cell": {"a": 6.228, "b": 5.832, "c": 8.475, "beta": 101.95}, "sites": [["Pu", "2a", 0.1654, 0, 0.1826], ["Hf", "2a", 0.3032, 0.9898, 0.7187], ["F", "2a", 0.0671, 0.3182, 0.0217], ["F", "2a", 0.0526, 0.2055, 0.7101], ["F", "2a", 0.1058, 0.7179, 0.7176], ["F", "2a", 0.2523, -0.0046, 0.4796], ["F", "2a", 0.3563, 0.9817, 0.9613], ["F", "2a", 0.4515, 0.2648, 0.2795], ["F", "2a", 0.4723, 0.7414, 0.2594]], "relaxed_in": "r²SCAN", "starting_structure": "a guess, made by putting other elements into another crystal's structure, and relaxing or resizing it with learned potentials"}, "ground_state": {"method": "r²SCAN", "program": "dft", "energy_above_hull_meV_per_atom": 43}, "notes_on_the_results": {"notes": ["By their coarse meshes of k-points, the list's energies can be several meV off.", "The lowest orders that were compared lie within 1 meV per magnetic atom of each other, so in this method the crystal would order only below about 10 K, if at all, unless other pairs of spins couple more strongly.", "The magnetic order is undecided, since the lowest states are too close to rank with confidence. One of them has opposed spins and no net moment, and the values are for another. The pairs that F bridges at over 140° are Pu–F–Pu at 4.44 Å (151°).", "This is the lowest state found from ten collinear starts. The list's distances and energies, per Pu, are from rougher runs with fewer k-points, on the structure relaxed from parallel spins. With the full k-points, and relaxed only where that promised a gain, the best other state lies within 0.1 meV per Pu of it. The list leaves out further states, from +0.3 up."]}}